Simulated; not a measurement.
{"fragment": "CH3CH(O)CHN(CH2)CH2", "formula": "C5H9NO", "face": "NiSi₂(111)", "about": "Part of a network of reactions for the thermal atomic layer deposition of NiSi2 on itself. The slab was cut from the crystal at rev-vdW-DF2's lattice (a = 5.437 Å), and is 10.9 Å thick, with its lowest 50% of atoms held and Si outermost. In rev-vdW-DF2 it had the lowest surface energy of 18 endings of 9 low-index faces that aren't polar, each in its smallest cell, at chemical potentials midway between those of the film's equilibria with its two neighbouring solids. In rev-vdW-DF2's tests of this slab with Cl, CO and an adatom, a finer k-mesh than the energies' moved an energy of adsorption by up to 0.02 eV (2.5%), a wider cell (where the site was the same) by 0.009 eV (1.1%), and more held layers by 0.01 eV (1.2%), where the percentages are of those energies' mean size.", "method": "Plane-wave PAW DFT. rev-vdW-DF2 made the structures and vibrations, from starts that learned potentials proposed, and r²SCAN+rVV10, optB88-vdW and RPBE are single points on those structures. optB88-vdW is close kin to rev-vdW-DF2, so their agreement shows little, and RPBE has no dispersion, so it binds large fragments too weakly. A star marks what is adsorbed. Each fragment is alone in its cell on a clean face, where a film that grows is crowded and rough. Energies are electronic, with no zero-point energy unless they say so. The slab is Ni36Si72, with its lowest 54 atoms held, in a cell of 1.15 nm² by 27.5 Å, with a dipole correction. Its k-mesh is 2×2 shifted for structures and 3×3 shifted for energies, which are extrapolated from a Gaussian smearing of 0.2 eV. Each energy had a search for lower electronic states. rev-vdW-DF2's also tested for a magnet, and the other methods have spin only where it found one. Free molecules and solids were relaxed in rev-vdW-DF2 too, in cells and meshes of their own, and each method has one cutoff for them and the slab. Atoms count as bonded within 1.22 times the sum of their covalent radii plus 0.1 Å, and hollows of different stacking aren't told apart. Wavenumbers are with the slab held still, so by the reduced mass the stretch of a bond to one of its atoms is too low, by up to about half where that atom is much the lighter.", "search": "The learned potential PET-MAD relaxed 112 starts, which were made by docking it at random sites. It then tried 96 changes to the lowest. Another learned potential relaxed 144 more starts. DFT relaxed 4 of the proposed structures.", "known_errors": ["Against 9 binding energies of H, O and small molecules on Ru, Rh and Ir, derived from measurements, the mean absolute error was 0.33 eV (29% of the mean size) in rev-vdW-DF2, 0.49 (43%) in r²SCAN+rVV10, 0.33 (29%) in optB88-vdW and 0.29 (25%) in RPBE. In rev-vdW-DF2, all of them were too strong. RPBE's error is mostly that of NH₃ and two alkanes, which it binds too weakly or not at all. In rev-vdW-DF2, 7 differences between them of over 0.2 eV (0.61 on average) were 25% off, and 100% had the right sign. So rev-vdW-DF2 missed our pass mark (0.2 eV and 25%, with differences under 50% off and 85% right in sign). Trends between faces are barely tested. No measured case had a halogen, a precursor or a large ligand, or was on Mo or a compound.", "A random 75 early fragments were searched again, about three times as hard and from another seed. In rev-vdW-DF2 that found a state over 0.1 eV lower (3% of a mean formation energy) in 6 of them, by at most 0.8 eV. The larger ones among them had had about 50 to 65 starts on PET-MAD, where later ones have 112."], "first_starts_that_became_something_else_on_PET-MAD": {"cyclo[CH(CH3)CH(N(CH2)2)O]*": 9, "cyclo[CH(CH3)CHN(CH2)CH2O]*": 7, "CH3C(O)CHN(CH2)CH2* + H*": 4, "CH3CHCHN(CH2)CH2* + O*": 1, "others": 3}, "formation_energy_eV": {"reaction": "5 CH4(g) + NH3(g) + H2O(g) → CH3CH(O)CHN(CH2)CH2* + 8 H2(g)", "rev-vdW-DF2": 3.82, "r²SCAN+rVV10": 4.33, "optB88-vdW": 3.65, "RPBE": 6.15, "range": "2.50 eV, 56% of their mean size (0.68 eV without RPBE)", "signs": "agree"}, "in_rev-vdW-DF2": {"bonded": "C to 1 Si (×3); O to 1 Si", "bonds_to_the_slab_Å": {"C1–Si(s)": [1.99], "C5–Si(s)": [2.07], "C8–Si(s)": [2.02], "O16–Si(s)": [1.69]}, "own_bonds_Å": {"C1–N4": 1.44, "N4–C5": 1.44, "N4–C8": 1.45, "C8–C10": 1.56, "C10–C12": 1.52, "C10–O16": 1.44}, "bader_charge_e": -2.05, "bader_charges_e": {"C1": -0.2, "N4": -0.99, "C5": -0.12, "C8": -0.17, "C10": 0.49, "C12": 0.04, "O16": -1.33}, "work_function_eV": {"clean": 4.74, "with_it": 4.06}, "largest_move_of_a_slab_atom_Å": 0.31, "poses_and_their_eV_above_it_on_the_structures_mesh": [["C to 1 Si (×3); O to 1 Si", 0.0], ["C to 1 Si (×3); O to 1 Si", 0.02], ["C to 1 Si (×3); O to 1 Si", 0.14], ["C to 1 Si (×2); O to 1 Si", 0.41]], "structure_Å": "C1 0.00 0.00 1.86; H2 0.26 -0.99 2.26; H3 -0.92 0.37 2.33; N4 1.10 0.90 2.09; C5 2.42 0.34 1.95; H6 3.17 1.06 2.31; H7 2.49 -0.58 2.54; C8 0.93 2.31 1.85; H9 1.74 2.83 2.40; C10 -0.39 2.97 2.37; H11 -0.25 4.05 2.18; C12 -0.59 2.76 3.87; H13 -0.72 1.69 4.11; H14 0.29 3.13 4.43; H15 -1.48 3.31 4.20; O16 -1.61 2.55 1.72; Si(s) -0.50 -0.30 -0.05; Si(s) 3.14 -0.22 0.09; Si(s) 1.30 2.92 -0.04; Si(s) -2.24 2.92 0.20"}, "run_times": ["a search for a fragment's poses with the learned potential PET-MAD (124 atoms): 1,156 s on 16 vCPUs (Intel Xeon).", "relaxations with a learned potential, and not DFT (124 atoms): 12 s on one shared H100.", "rev-vdW-DF2 relaxation of a slab, 5 runs (108 to 124 atoms): 33 to 332 s each on 16 vCPUs (AMD EPYC, Intel Xeon).", "rev-vdW-DF2 single point on a slab, with a search for lower electronic states, 3 runs (108 to 124 atoms): 26 to 632 s each on 16 vCPUs (AMD EPYC, Intel Xeon).", "r²SCAN+rVV10 single point on a slab, with a search for lower electronic states, 2 runs (108 to 124 atoms): 128 to 197 s each on 16 vCPUs (AMD EPYC).", "optB88-vdW single point on a slab, with a search for lower electronic states, 2 runs (108 to 124 atoms): 47 to 89 s each on 16 vCPUs (AMD EPYC, Intel Xeon).", "RPBE single point on a slab, with a search for lower electronic states, 2 runs (108 to 124 atoms): 45 to 142 s each on 16 vCPUs (AMD EPYC, Intel Xeon).", "rev-vdW-DF2 force constants of an adsorbate by finite differences in the DFT code, 3 runs (124 atoms): 535 to 1,681 s each on 16 vCPUs (AMD EPYC, Intel Xeon)."]}